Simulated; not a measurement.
{"formula": "In3AsSe2S", "space_group": "Pmn2_1", "property": "electric field gradients and quadrupole couplings", "method": {"name": "r²SCAN+rVV10", "program": "dft", "known_error": "In our tests on 74 crystals, 83 quadrupole couplings of various elements lay typically 10% from the measured ones, and within 25% four times in five, though small ones can be far off."}, "notes": ["The gradients are for atoms at rest. Vzz is the tensor's principal value of largest size. A coupling is the size of eQVzz/h, for the isotope's tabulated quadrupole moment Q (Stone, IAEA, INDC(NDS)-0833, 2021). A site's number counts its element's sites in the structure's order.", "Spin–orbit coupling is left out, which can move the gradients at and beside In. In our tests it moved some heavy elements' by next to nothing, and Bi's in Bi₂Se₃ by over half."], "caution": "The crystal's structure or ground state is in some doubt; see the notes after the results.", "values": {"sites": {"In1": {"Vzz_1e21_V_per_m2": 3.59, "asymmetry": 0.28, "isotope": "115In", "quadrupole_coupling_size_MHz": 67.1, "highest_NQR_line_MHz": 11.1}, "In2": {"Vzz_1e21_V_per_m2": -8.13, "asymmetry": 0.15, "isotope": "115In", "quadrupole_coupling_size_MHz": 152, "highest_NQR_line_MHz": 25.3}, "In3": {"Vzz_1e21_V_per_m2": -8.7, "asymmetry": 0.09, "isotope": "115In", "quadrupole_coupling_size_MHz": 162, "highest_NQR_line_MHz": 27.1}, "As": {"Vzz_1e21_V_per_m2": -3.04, "asymmetry": 0.37, "Vzz_axis": "along a", "isotope": "75As", "quadrupole_coupling_size_MHz": 22.9, "highest_NQR_line_MHz": 11.7}, "Se1": {"Vzz_1e21_V_per_m2": -13.6, "asymmetry": 0.09}, "Se2": {"Vzz_1e21_V_per_m2": -36.1, "asymmetry": 0.21}, "S": {"Vzz_1e21_V_per_m2": -8.81, "asymmetry": 0.14, "isotope": "33S", "quadrupole_coupling_size_MHz": 14.8, "highest_NQR_line_MHz": 7.42}}}, "structure": {"cell": {"a": 4.116, "b": 16.499, "c": 5.856}, "sites": [["In", "2a", 0, 0.0679, 0], ["In", "2a", 0, 0.5658, 0.0231], ["In", "2a", 0, 0.8007, 0.0222], ["As", "2a", 0, 0.9323, 0.7688], ["Se", "2a", 0, 0.4264, 0.8072], ["Se", "2a", 0, 0.6832, 0.7476], ["S", "2a", 0, 0.1975, 0.7792]], "relaxed_in": "r²SCAN+rVV10", "starting_structure": "a calculated one, made by putting other elements into a structure from the Materials Project or the Crystallography Open Database and relaxing it with the learned potential PET-OMat"}, "ground_state": {"method": "r²SCAN+rVV10", "program": "dft", "energy_above_hull_meV_per_atom": 36, "magnetic_order": "none"}, "notes_on_the_results": {"notes": ["By Löwdin's projections, As's p orbital along the axis of Vzz holds 1.28 electrons, and the two across it 1.26 each on average. These counts move charge from anions to cations, so they compare only between sites with like neighbours, and to about 0.03 electron. In our tests an imbalance of under 0.2 electron followed the gradient poorly.", "The remaining notes are on the crystal's structure and ground state.", "In r²SCAN+rVV10, a gap as narrow as this crystal's is often half the real one, or less."]}, "run_times": {"this_property": ["r²SCAN+rVV10 single point with electric field gradients (14 atoms, 112 k-points): 44 s on 4 vCPUs (AMD EPYC).", "r²SCAN+rVV10 single point (14 atoms, 112 k-points): 70 s on 4 vCPUs (AMD EPYC).", "Together these used 7.6 vCPU-minutes."]}}